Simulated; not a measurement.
{"fragment": "SiFI", "formula": "SiFI", "face": "ZrSi₂(021)", "about": "Part of a network of reactions for the thermal atomic layer deposition of ZrSi2 on itself. The slab was cut from the crystal at rev-vdW-DF2's lattice (a = 3.698, b = 14.789, c = 3.674 Å), and is 8.9 Å thick, with its lowest 56% of atoms held and Si outermost. In rev-vdW-DF2 it had the lowest surface energy, by only 2.8%, of 36 endings of 9 low-index faces that aren't polar, each in its smallest cell, at chemical potentials midway between those of the film's equilibria with its two neighbouring solids. In rev-vdW-DF2's tests of this slab with Cl, CO and an adatom, a finer k-mesh than the energies' moved an energy of adsorption by up to 0.02 eV (1.3%), a wider cell (where the site was the same) by 0.03 eV (2.3%), and more held layers by 0.10 eV (7.1%), where the percentages are of those energies' mean size. By rev-vdW-DF2's static energies this ending would take up more Si even at the film's Si-poor limit, so a lone fragment here binds to a face that would probably be partly covered.", "method": "Plane-wave PAW DFT. rev-vdW-DF2 made the structures and vibrations, from starts that learned potentials proposed, and r²SCAN+rVV10, optB88-vdW and RPBE are single points on those structures. optB88-vdW is close kin to rev-vdW-DF2, so their agreement shows little, and RPBE has no dispersion, so it binds large fragments too weakly. A star marks what is adsorbed. Each fragment is alone in its cell on a clean face, where a film that grows is crowded and rough. Energies are electronic, with no zero-point energy unless they say so. The slab is Zr18Si36, with its lowest 30 atoms held, in a cell of 0.92 nm² by 25 Å, with a dipole correction. Its k-mesh is 2×2 shifted for structures and 3×3 for energies, which are extrapolated from a Gaussian smearing of 0.2 eV. Each energy had a search for lower electronic states. rev-vdW-DF2's also tested for a magnet, and the other methods have spin only where it found one. Free molecules and solids were relaxed in rev-vdW-DF2 too, in cells and meshes of their own, and each method has one cutoff for them and the slab. Atoms count as bonded within 1.22 times the sum of their covalent radii plus 0.1 Å, and hollows of different stacking aren't told apart. Wavenumbers are with the slab held still, so by the reduced mass the stretch of a bond to one of its atoms is too low, by up to about half where that atom is much the lighter.", "search": "The learned potential PET-MAD relaxed 112 starts, which were made by docking it at random sites. It then tried 64 changes to the lowest. Another learned potential relaxed 144 more starts. DFT relaxed 5 of the proposed structures.", "known_errors": ["Against 9 binding energies of H, O and small molecules on Ru, Rh and Ir, derived from measurements, the mean absolute error was 0.33 eV (29% of the mean size) in rev-vdW-DF2, 0.49 (43%) in r²SCAN+rVV10, 0.33 (29%) in optB88-vdW and 0.29 (25%) in RPBE. In rev-vdW-DF2, all of them were too strong. RPBE's error is mostly that of NH₃ and two alkanes, which it binds too weakly or not at all. In rev-vdW-DF2, 7 differences between them of over 0.2 eV (0.61 on average) were 25% off, and 100% had the right sign. So rev-vdW-DF2 missed our pass mark (0.2 eV and 25%, with differences under 50% off and 85% right in sign). Trends between faces are barely tested. No measured case had a halogen, a precursor or a large ligand, or was on Mo or a compound.", "A random 75 early fragments were searched again, about three times as hard and from another seed. In rev-vdW-DF2 that found a state over 0.1 eV lower (3% of a mean formation energy) in 6 of them, by at most 0.8 eV. The larger ones among them had had about 50 to 65 starts on PET-MAD, where later ones have 112."], "first_starts_that_became_something_else_on_PET-MAD": {"SiF* + I*": 11, "SiI* + F*": 2, "F* + I* + Si*": 2}, "formation_energy_eV": {"reaction": "HF(g) + SiH4(g) + HI(g) → SiFI* + 3 H2(g)", "rev-vdW-DF2": -2.89, "r²SCAN+rVV10": -3.05, "optB88-vdW": -2.9, "RPBE": -2.15, "range": "0.90 eV, 33% of their mean size (0.16 eV without RPBE)", "signs": "agree"}, "in_rev-vdW-DF2": {"bonded": "Si to 2 Si and 1 Zr", "bonds_to_the_slab_Å": {"Si2–Si(s)": [2.39, 2.39], "Si2–Zr(s)": [3.31]}, "own_bonds_Å": {"F1–Si2": 1.62, "Si2–I3": 2.52}, "bader_charge_e": -0.22, "bader_charges_e": {"F1": -0.88, "Si2": 1.11, "I3": -0.45}, "work_function_eV": {"clean": 4.95, "with_it": 5.1}, "d_band_centre_of_the_bonded_atoms_when_clean_eV": 1.29, "largest_move_of_a_slab_atom_Å": 0.11, "wavenumbers_cm-1": "24 33 59 109 150 196 288 332 795", "poses_and_their_eV_above_it_on_the_structures_mesh": [["Si to 2 Si and 1 Zr; I to 1 Zr", -0.01], ["Si to 2 Si and 1 Zr", 0.0], ["Si to 1 Si and 2 Zr; I to 2 Si and 1 Zr", 0.13], ["Si to 1 Si and 1 Zr; I to 1 Si and 1 Zr", 0.22]], "structure_Å": "F1 0.00 0.00 2.14; Si2 1.04 -0.70 1.11; I3 2.68 -1.80 2.68; Zr(s) 2.91 -1.96 -1.32; Si(s) 2.21 0.66 -0.46; Si(s) 0.22 -2.30 -0.46"}, "run_times": ["a search for a fragment's poses with the learned potential PET-MAD (57 atoms): 293 s on 16 vCPUs (AMD EPYC).", "relaxations with a learned potential, and not DFT (57 atoms): 17 s on one shared H100.", "rev-vdW-DF2 relaxation of a slab, 6 runs (54 to 57 atoms): 18 to 331 s each on 16 vCPUs (AMD EPYC, Intel Xeon).", "rev-vdW-DF2 single point on a slab, with a search for lower electronic states, 4 runs (54 to 57 atoms): 11 to 237 s each on 16 vCPUs (AMD EPYC).", "r²SCAN+rVV10 single point on a slab, with a search for lower electronic states, 2 runs (54 to 57 atoms): 76 to 105 s each on 16 vCPUs (AMD EPYC, Intel Xeon).", "optB88-vdW single point on a slab, with a search for lower electronic states, 2 runs (54 to 57 atoms): 28 to 50 s each on 16 vCPUs (Intel Xeon).", "RPBE single point on a slab, with a search for lower electronic states, 2 runs (54 to 57 atoms): 16 to 34 s each on 16 vCPUs (AMD EPYC, Intel Xeon).", "rev-vdW-DF2 force constants of an adsorbate by finite differences in the DFT code (57 atoms): 371 s on 16 vCPUs (Intel Xeon)."]}